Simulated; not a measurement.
{"formula": "CrNp2Cl8", "space_group": "C2/m", "property": "band gap", "method": {"name": "HSE06, without phonons or spin–orbit coupling", "program": "dft", "known_error": "We have no test on such magnets, and in our tests on four magnetic dioxides of actinides HSE06 missed the measured gap by 0.3 eV on average."}, "notes": ["Excitations within a partly filled d shell can absorb light far below this gap.", "Spin–orbit coupling, which is left out, splits a partly filled f shell, and may change this gap markedly.", "Coordinates of k are in the reciprocal axes of the conventional cell.", "The remaining notes are on the crystal's structure and ground state.", "A partly filled 5f shell has several states in r²SCAN, and a calculation can end in one that is up to 0.1 eV per atom above the lowest, with another gap and another ranking of the magnetic orders.", "The ground state's moments on neptunium are the spins alone, without the orbital moments that spin–orbit coupling brings. The real moments on neptunium, and their order, may be quite different, or they may vanish.", "r²SCAN puts the filled 5f levels of neptunium too high and the empty ones too low, so the real gap may be much wider than r²SCAN's, as it was by 1.5 to 2 eV in our tests of three dioxides.", "r²SCAN+U+rVV10 can choose the wrong magnetic order, or give one to a crystal that really has none."], "caution": "The crystal's structure or ground state is in some doubt; see the notes after the results.", "structure": {"cell": {"a": 19.519, "b": 3.975, "c": 7.295, "beta": 95.48}, "sites": [["Cr", "2a", 0, 0, 0], ["Np", "4i", 0.3475, 0, 0.671], ["Cl", "4i", 0.1038, 0, 0.535], ["Cl", "4i", 0.1232, 0, 0.0313], ["Cl", "4i", 0.2585, 0, 0.312], ["Cl", "4i", 0.4917, 0, 0.7718]], "relaxed_in": "r²SCAN+U+rVV10 (U = 1 eV on Cr)", "starting_structure": "a calculated one from the Alexandria database"}, "values": {"band_gap_eV": 2.8, "gap_type": "direct", "valence_top_at": "Γ", "conduction_bottom_at": "Γ", "least_direct_gap_eV": 2.8, "band_gap_with_spin_orbit_eV": null, "sizes_of_the_largest_moments_within_atomic_spheres_μB": {"Np": 3.68, "Cr": 3.46}}, "ground_state": {"method": "r²SCAN+U+rVV10", "program": "dft", "energy_above_hull_meV_per_atom": 58, "band_gap_eV": 1.2, "band_gap_with_spin_orbit_eV": 1.2, "magnetic_order": "ferrimagnetic", "kind_of_order_is_decided_in_this_method": false}, "notes_on_the_results": {"notes": ["Both edges belong to the minority spin.", "The valence bands are as high at the zone-boundary point k = (1, 0, −0.5), to within 0.01 eV.", "HSE06 with spin–orbit coupling isn't set up here for magnets. The change that the coupling makes in r²SCAN+U+rVV10 would leave a gap of 2.80 eV, but what it does to this partly filled shell there needn't hold in HSE06.", "The remaining notes are on the crystal's structure and ground state.", "The magnetic order is undecided, since the lowest states are too close to rank with confidence."]}, "run_times": {"this_property": ["HSE06 single point with band energies, 2 runs (11 atoms, 36 k-points, bands at 4 k-points, spin-polarised): 5.0 to 9.2 min each on 16 vCPUs (Intel Xeon).", "PBEsol+U single point, 2 runs (11 atoms, 10 k-points, spin-polarised): 9 to 18 s each on 4 vCPUs (Intel Xeon).", "PBEsol+U search for the lowest filling of the orbitals (11 atoms, 10 k-points, spin-polarised, light settings): 75 s on 4 vCPUs (Intel Xeon).", "Together these used 3.9 vCPU-hours."]}}